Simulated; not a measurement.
{"formula": "SrAl12O19", "space_group": "P6_3/mmc", "property": "core-level binding energy in X-ray photoemission", "of": {"line": "Al 2p3/2"}, "method": {"name": "HSE06 without the valence electrons' spin–orbit coupling, with a core electron taken out of one atom in a supercell of 192 atoms, and the valence electrons relaxed (ΔSCF)", "program": "dft", "known_error": "In our tests without moments, this calculation in HSE06 missed 25 measured lines of B to Ti by 0.45 eV on average, mostly on the low side."}, "notes": ["The hole leaves the supercell charged. The DFT code adds 0.35 eV for its periodic images, with the electrons' permittivity of 3.1 that it gives in r²SCAN.", "Counted from the valence band's top, an energy tells as much of that top as of the atom's charge, and a spectrum that is counted from the Fermi level would lie higher.", "The sites of Al are numbered as the structure lists them, and a value without a site is the mean over its atoms.", "The energies are the calculation's own, with no measured line to set their scale. In the supercell, the DFT code's search for a lower state of the electrons was off. Satellites, vibrations and surfaces are left out.", "The remaining notes are on the crystal's structure and ground state.", "The gap in r²SCAN is typically 20 to 30% too narrow, by our tests."], "structure": {"cell": {"a": 5.572, "c": 21.921}, "sites": [["Sr", "2c", "1/3", "2/3", 0.25], ["Al", "2a", 0, 0, 0], ["Al", "2b", 0, 0, 0.25], ["Al", "4f", "1/3", "2/3", 0.5284], ["Al", "4f", "1/3", "2/3", 0.6906], ["Al", "12k", 0.1682, 0.3364, 0.1088], ["O", "4e", 0, 0, 0.1496], ["O", "4f", "1/3", "2/3", 0.0543], ["O", "6h", 0.8184, 0.6368, 0.25], ["O", "12k", 0.1548, 0.3096, 0.552], ["O", "12k", 0.4976, 0.9952, 0.1482]], "relaxed_in": "r²SCAN", "starting_structure": "a calculated one from the Materials Project"}, "values": {"binding_energy_from_the_valence_band_top_eV": 71.51, "binding_energy_from_the_valence_band_top_by_site_eV": {"Al1": 71.81, "Al2": 71.2, "Al3": 72.49, "Al4": 70.91, "Al5": 71.38}, "counted_from": "the valence band's top"}, "ground_state": {"method": "r²SCAN", "program": "dft", "energy_above_hull_meV_per_atom": 0, "magnetic_order": "none"}, "notes_on_the_results": {"notes": ["The same calculation in plain r²SCAN gives a mean of 73.90 eV. Part of that difference is the core's own, and alike in all of the element's crystals."]}, "run_times": {"this_property": ["HSE06 single point (64 atoms, 12 k-points): 66 s on 16 vCPUs (AMD EPYC).", "r²SCAN DFPT permittivity and Born charges with their ground state (64 atoms, 32 k-points, 32-point k-mesh for the field's response in a reduced basis): 6.3 min on 16 vCPUs (Intel Xeon).", "pydefect, image-charge correction: 2 s on 4 vCPUs (Intel Xeon).", "HSE06 ΔSCF core-level binding energy from a ground state and a spin-polarised core-hole run, 5 runs (192 atoms, 4 k-points): 26 to 47 min each on 32 vCPUs (Intel Xeon), summing to 3.0 h.", "r²SCAN single point (64 atoms, 12 k-points): 9 s on 4 vCPUs (AMD EPYC).", "r²SCAN ΔSCF core-level binding energy from a ground state and a spin-polarised core-hole run, 5 runs (192 atoms, 4 k-points): 58 to 95 s each on 16 vCPUs (AMD EPYC), summing to 5.6 min.", "Together these used 100 vCPU-hours."]}}